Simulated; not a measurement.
{"formula": "Ti(SO3)2", "space_group": "P2_1/c", "property": "refractive index and optical absorption", "method": {"name": "r²SCAN+U by independent particles, moved to HSE06's gap, without excitons, local fields, phonons or spin–orbit coupling", "program": "dft", "known_error": "In our tests on 54 crystals with direct gaps over 1.2 eV, it missed the refractive index measured below the gap by 3% on average, while Abbe numbers were about a quarter too high, and absorption near the edge was often only half the measured."}, "notes": ["The onsets share the error of HSE06's gap. In our tests on 25 oxides of early transition metals to which it gave 2 to 4 eV, HSE06 missed the measured gap, mostly an edge of absorption, by 0.4 eV on average, and was usually too wide.", "The remaining notes are on the crystal's structure and ground state.", "In our tests on oxides, the gap in r²SCAN with a U missed measured ones by 0.5 eV on average, and was about as often too wide as too narrow."], "structure": {"cell": {"a": 4.69, "b": 8.009, "c": 6.809, "beta": 111.29}, "sites": [["Ti", "2a", 0, 0, 0], ["S", "4e", 0.3538, 0.1366, 0.6832], ["O", "4e", 0.1263, 0.0449, 0.7573], ["O", "4e", 0.2433, 0.1803, 0.1608], ["O", "4e", 0.3509, 0.6503, 0.6195]], "relaxed_in": "r²SCAN+U (U = 1.4 eV on Ti)", "starting_structure": "a guess, made by putting other elements into another crystal's structure, and relaxing or resizing it with learned potentials"}, "values": {"refractive_index_at_long_wavelengths": 2.01, "electronic_permittivity": 4.05, "refractive_index_at_589_nm": 2.11, "refractive_index_at_589_nm_by_polarisation": {"at 9° from c": 1.95, "along b": 2.17, "nearly perpendicular to the bc plane": 2.2}, "birefringence_at_long_wavelengths": 0.209, "birefringence_at_589_nm": 0.252, "abbe_number": 12, "onset_of_direct_absorption_at_1_per_μm_eV": 3.4, "onset_above_band_gap_eV": 0.17, "onset_of_direct_absorption_at_10_per_μm_eV": 3.51, "direct_absorption_at_589_nm_per_μm": 0, "efficiency_of_an_ideal_solar_cell_0.5_μm_thick_by_direct_absorption_percent": 1.7}, "ground_state": {"method": "r²SCAN+U", "program": "dft", "energy_above_hull_meV_per_atom": 62, "magnetic_order": "none"}, "notes_on_the_results": {"notes": ["Every transition is moved up by 0.94 eV, which makes the least direct gap 3.25 eV, as in HSE06. That is also its band gap, to within 0.02 eV.", "The transition across r²SCAN+U's least direct gap, at Γ, is weak: its Kane energy 2|p|²/m is 0.06 eV, as a mean over polarisations. The first transition at that point whose mean Kane energy is 1 eV or more lies 2.19 eV higher.", "Some polarisation reaches 1 per μm at 3.39 eV, and at 3.53 eV all of them do, a spread of 0.14 eV. The first polarisation lies at 47° from a and the last at 21° from c, 85° apart.", "Up to 10 eV, the mean ε₂, smoothed by 0.1 eV, has 5 peaks, of which the lowest in energy and the most prominent are 4.5 at 3.9 eV, 4.8 at 5.7 eV, 3.1 at 8.1 eV and 3.1 at 9.0 eV."]}, "run_times": {"this_property": ["HSE06 single point with band energies (18 atoms, 40 k-points, bands at 8 k-points): 19 s on 16 vCPUs (AMD EPYC).", "r²SCAN+U single point with independent-particle optics (18 atoms, 162 k-points, 123 bands, k·p interpolation between the k-points): 32 s on 16 vCPUs (AMD EPYC).", "r²SCAN+U single point with independent-particle optics (18 atoms, 162 k-points, 1 k-point for the optics, 36 empty bands): 14 s on 16 vCPUs (AMD EPYC).", "Together these used 17 vCPU-minutes."]}}